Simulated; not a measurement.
{"material": "Pnnm CrB₄(100) on C2/m Ni₃Sn₄(001)", "family": "joints between two conductors", "design": {"substrate": "Ni3Sn4", "film": "CrB4", "fit": 1}, "method": "One abrupt interface between two stoichiometric slabs in vacuum, at 0 K, with the film strained to the substrate. Indices are on the axes of each space group's standard setting. Each crystal was relaxed beforehand in r²SCAN+rVV10 in VASP. The learned potential PET-MAD ranked its faces and endings, and with D3 chose the arrangement, and but for magnetic metals and some other magnets set the film's thinning and inner displacements and each slab's far face, which DFT holds as they are. r²SCAN+rVV10 in our DFT code (PAW, 480 eV, dipole correction) relaxed up to 6 Å on each side of the interface, and the same atoms of each slab alone, for up to three pairs of endings. The values are those of the pair with the highest work of separation less the cost of its two cuts, which is the potential's less what the bare slabs gain in DFT.", "check_against_measurements": {"summary": "The works were compared with published values for 30 pairs. The 6 pairs of solid elements, whose values rest on estimated surface energies, were 0.27 J/m² off (root mean square), but the 24 of a metal on a carbide, nitride or boride, mostly measured as liquid drops and then raised by 28% (the median by which the solid metals' calculated surface energies exceed their liquids' measured surface tensions), were 1.3 J/m² too high on average, and their differences hardly beat predicting none (1.15 against 1.26 J/m²). The work functions of 41 faces, nearly all of elements, were 0.31 eV off, and 0.11 eV too low on average. Works between other compounds, and the distance, are unchecked. About a fifth of the library was added after this comparison: most of its magnets, ordered alloys and semimetals, every crystal of over 24 atoms, and those with Pr, Nd or a noble gas.", "properties": {"work of separation": {"bar": "missed, with an error in a change of 1.18 J/m², against a bar of 0.45 and 1.44 for predicting no change", "least_change_taken_as_resolved": "1.45 J/m²"}, "contact potential": {"bar": "missed, with an error in a change of 0.41 eV, against a bar of 0.30 and 0.82 for predicting no change", "least_change_taken_as_resolved": "0.45 eV"}}}, "warnings": ["Nothing tests how far the two crystals would react in time, or whether this interface could be grown. Other faces, endings or oxygen contents can give very different values."], "substrate": {"formula": "Ni3Sn4", "space_group": "C2/m", "lattice_lengths_A": [12.135, 4.041, 5.201], "face": "(001)", "cells_in_the_ending": 1, "outer_planes_before_relaxing": "NiSn, Sn at 0.7 Å, Ni at 1.7 Å, Sn at 2.6 Å", "on_the_relaxed_bare_face": "each element's outermost atom lies at a depth of 0.0 Å for Sn and 0.1 Å for Ni", "bare_work_function_eV": 4.41}, "film": {"formula": "CrB4", "space_group": "Pnnm", "lattice_lengths_A": [4.706, 5.452, 2.845], "face": "(100)", "cells_in_the_ending": 1, "outer_planes_before_relaxing": "Cr, B₂ at 0.9 Å, B₂ at 1.4 Å, Cr at 2.4 Å", "on_the_relaxed_bare_face": "each element's outermost atom lies at a depth of 0.0 Å for Cr and 0.8 Å for B", "note": "The lattice lengths are the unstrained crystal's, and the bare levels the strained film's.", "bare_work_function_eV": 3.86}, "fit": "3 cells of CrB₄(100) on 2 of Ni₃Sn₄(001), with [01-1] along [1-10], in 49.0 Å² and 117 atoms; the film is strained by +4.9% and +0.5% in the plane and −0.8% along its normal", "values": {"work_of_separation_J_per_m2": 3.54, "shortest_distance_across_A": 2.52, "contact_potential_eV": -0.56}, "standard_errors": {}, "definitions": {"work_of_separation_J_per_m2": "The energy to part the interface into two relaxed slabs, with the film still strained.", "shortest_distance_across_A": "The shortest distance between an atom of the substrate and one of the film.", "contact_potential_eV": "The film's work function less the substrate's, on the bare faces that join."}, "search": ["the learned potential PET-MAD, with D3's dispersion, relaxed 48 placings of 3 pairs of endings, and has a work of separation of 3.58 J/m² for this one", "Ni₃Sn₄ ends, before relaxing and in one cell of its face, in NiSn, Sn at 0.7 Å, Ni at 1.7 Å, Sn at 2.6 Å", "CrB₄ ends, before relaxing and in one cell of its face, in Cr, B₂ at 0.9 Å, B₂ at 1.4 Å, Cr at 2.4 Å"], "other_endings": ["in the same DFT with CrB₄ ending in B₂, B₂ at 0.7 Å, Cr at 1.6 Å, B₂ at 2.5 Å, which ranks 0.71 J/m² behind: contact potential +0.21 eV and work of separation 2.83 J/m², with a bare work function of 4.62 eV for CrB₄ and B–Ni nearest across (its joined cell's furthest atom, of Ni, moved 1.25 Å; less sure, for a rearranged joined cell and the start of a reaction or of mixing)", "in the same DFT with CrB₄ ending in B, B at 0.5 Å, Cr at 1.3 Å, B₂ at 2.2 Å (the cut goes through a plane of B₃, and leaves it partly filled, with B), which ranks 0.98 J/m² behind: contact potential +0.31 eV and work of separation 2.42 J/m², with a bare work function of 4.72 eV for CrB₄ and B–Ni nearest across (its joined cell's furthest atom, of B, moved 0.54 Å)"], "bonding": "shortest distance across 2.52 Å (Cr–Ni, the film's atom first); contacts within 1.17 times their covalent radii and 0.7 Å of both atoms' shortest: Cr–Ni 10.2 per nm² at 2.52–2.96 Å, Cr–Sn 16.3 per nm² at 2.53–2.92 Å", "structure": {"cell_A": [[2.02, 6.068, 0.0], [-8.081, 0.0, 0.0], [0.0, 0.0, 38.4]], "symbols": "Ni Sn Sn Ni Sn Sn Ni Ni Sn Sn Ni Sn Sn Ni Ni Sn Sn Ni Sn Sn Ni Ni Sn Sn Ni Sn Sn Ni Ni Sn Sn Ni Sn Sn Ni Ni Sn Sn Ni Sn Sn Ni B B B B Cr B B B B Cr B B B B Cr B B B B Cr B B B B Cr B B B B Cr B B B B Cr B B B B Cr B B B B Cr B B B B Cr B B B B Cr B B B B Cr B B B B Cr B B B B Cr B B B B Cr", "substrate_atoms": 42, "positions_from_the_learned_potential_A": [[-4.04, 0.56, 6.77], [-2.02, 2.15, 6.68], [-4.04, 5.04, 7.14], [-4.04, 2.74, 8.19], [-4.04, 0.36, 9.22], [-2.02, 3.19, 9.74], [-4.04, 4.87, 9.91], [-2.02, 5.28, 11.54], [-2.02, 0.92, 11.65], [-4.04, 3.71, 12.29], [-4.04, 1.36, 13.23], [-2.02, 5.09, 14.17], [-2.02, 1.81, 14.8], [-4.04, 3.52, 14.92], [-2.03, 3.9, 16.58], [-4.0, 5.6, 16.63], [-4.0, 2.37, 17.38], [-4.03, 0.02, 18.28], [-1.99, 3.78, 19.39], [-1.93, 0.44, 19.74], [-3.95, 2.29, 20.08], [-0.0, 0.56, 6.77], [-6.06, 2.15, 6.68], [-0.0, 5.04, 7.14], [-0.0, 2.74, 8.19], [0.0, 0.36, 9.22], [-6.06, 3.19, 9.74], [0.0, 4.87, 9.91], [-6.06, 5.28, 11.54], [-6.06, 0.92, 11.65], [0.0, 3.71, 12.29], [0.0, 1.36, 13.23], [-6.06, 5.09, 14.17], [-6.06, 1.81, 14.8], [0.0, 3.52, 14.92], [-6.04, 3.87, 16.57], [-0.04, 5.58, 16.65], [-0.02, 2.35, 17.2], [1.99, 6.05, 18.13], [-6.05, 3.77, 19.23], [-6.18, 0.23, 19.64], [0.0, 2.09, 19.72], [0.36, 2.45, 31.72], [-0.15, 5.98, 31.48], [-1.29, 2.82, 31.65], [-2.51, 1.59, 31.3], [0.01, 4.12, 30.54], [-1.51, 2.6, 29.75], [-2.75, 1.36, 29.46], [0.27, 2.36, 29.21], [-0.47, 5.66, 28.94], [-1.01, 1.08, 28.17], [0.47, 2.56, 27.39], [-0.29, 5.84, 27.15], [-1.3, 2.81, 26.86], [-2.56, 1.55, 26.62], [-0.01, 4.11, 25.84], [-1.48, 2.65, 25.05], [-2.75, 1.37, 24.82], [0.29, 2.39, 24.51], [-0.45, 5.69, 24.37], [-1.05, 1.06, 23.53], [0.38, 2.49, 22.67], [-0.35, 5.78, 22.47], [-1.33, 2.75, 22.18], [-2.67, 1.45, 22.08], [0.04, 4.08, 21.23], [-5.7, 0.43, 31.72], [-6.21, 3.96, 31.48], [-7.35, 0.8, 31.65], [1.53, 5.64, 31.3], [-6.05, 2.1, 30.54], [-7.57, 0.58, 29.75], [1.29, 5.41, 29.46], [-5.79, 0.34, 29.21], [-6.54, 3.64, 28.94], [-5.05, 5.12, 28.17], [-5.59, 0.54, 27.39], [-6.35, 3.82, 27.15], [-7.36, 0.78, 26.86], [1.48, 5.6, 26.62], [-6.07, 2.09, 25.84], [-7.53, 0.62, 25.05], [1.3, 5.41, 24.83], [-5.75, 0.37, 24.49], [-6.52, 3.66, 24.36], [-5.06, 5.11, 23.51], [-5.67, 0.48, 22.63], [-6.36, 3.82, 22.46], [-7.42, 0.77, 22.18], [1.37, 5.52, 22.15], [-6.13, 2.14, 21.31], [-1.66, 4.48, 31.72], [-4.19, 1.94, 31.48], [-3.31, 4.84, 31.65], [-4.53, 3.62, 31.3], [-4.03, 0.08, 30.54], [-3.53, 4.62, 29.75], [-4.77, 3.39, 29.46], [-1.75, 4.38, 29.21], [-4.52, 1.61, 28.94], [-3.03, 3.1, 28.17], [-1.55, 4.59, 27.39], [-4.33, 1.8, 27.15], [-3.32, 4.83, 26.86], [-4.58, 3.57, 26.62], [-4.05, 0.07, 25.84], [-3.48, 4.66, 25.04], [-4.76, 3.38, 24.81], [-1.71, 4.42, 24.47], [-4.5, 1.63, 24.35], [-3.05, 3.07, 23.51], [-1.64, 4.47, 22.56], [-4.37, 1.76, 22.37], [-3.37, 4.79, 22.16], [-4.65, 3.48, 22.08], [-2.06, 6.06, 21.19]], "relaxed_positions_A": [[-4.04, 0.56, 6.77], [-2.02, 2.15, 6.68], [-4.04, 5.04, 7.14], [-4.04, 2.74, 8.19], [-4.04, 0.36, 9.22], [-2.02, 3.19, 9.74], [-4.04, 4.87, 9.91], [-2.02, 5.28, 11.54], [-2.02, 0.92, 11.65], [-4.04, 3.71, 12.29], [-4.04, 1.36, 13.23], [-2.02, 5.09, 14.17], [-2.02, 1.81, 14.8], [-4.04, 3.52, 14.92], [-2.03, 3.93, 16.58], [-4.01, 5.61, 16.63], [-4.02, 2.4, 17.36], [-4.03, 0.03, 18.28], [-1.98, 3.79, 19.43], [-1.92, 0.41, 19.76], [-4.03, 2.25, 19.94], [-0.0, 0.56, 6.77], [-6.06, 2.15, 6.68], [-0.0, 5.04, 7.14], [-0.0, 2.74, 8.19], [0.0, 0.36, 9.22], [-6.06, 3.19, 9.74], [0.0, 4.87, 9.91], [-6.06, 5.28, 11.54], [-6.06, 0.92, 11.65], [0.0, 3.71, 12.29], [0.0, 1.36, 13.23], [-6.06, 5.09, 14.17], [-6.06, 1.81, 14.8], [0.0, 3.52, 14.92], [-6.05, 3.91, 16.57], [-0.05, 5.6, 16.66], [-0.02, 2.37, 17.23], [2.0, 6.04, 18.12], [-6.11, 3.76, 19.26], [-6.17, 0.24, 19.67], [-0.02, 2.08, 19.71], [0.37, 2.43, 31.77], [-0.15, 5.96, 31.54], [-1.29, 2.8, 31.71], [-2.51, 1.57, 31.35], [0.01, 4.1, 30.59], [-1.5, 2.58, 29.81], [-2.74, 1.34, 29.51], [0.28, 2.34, 29.26], [-0.47, 5.64, 29.0], [-1.01, 1.06, 28.22], [0.47, 2.54, 27.44], [-0.28, 5.82, 27.2], [-1.29, 2.79, 26.92], [-2.56, 1.53, 26.68], [-0.0, 4.09, 25.89], [-1.48, 2.61, 25.09], [-2.74, 1.35, 24.85], [0.3, 2.37, 24.55], [-0.46, 5.66, 24.39], [-1.04, 1.05, 23.58], [0.41, 2.49, 22.7], [-0.35, 5.77, 22.51], [-1.29, 2.76, 22.22], [-2.66, 1.42, 22.15], [0.04, 4.09, 21.29], [-5.69, 0.41, 31.77], [-6.21, 3.94, 31.54], [-7.35, 0.78, 31.71], [1.53, 5.62, 31.35], [-6.05, 2.08, 30.59], [-7.57, 0.56, 29.81], [1.3, 5.39, 29.51], [-5.78, 0.32, 29.26], [-6.53, 3.62, 29.0], [-5.05, 5.1, 28.22], [-5.59, 0.52, 27.44], [-6.34, 3.8, 27.2], [-7.36, 0.76, 26.92], [1.48, 5.58, 26.68], [-6.06, 2.07, 25.89], [-7.54, 0.59, 25.08], [1.31, 5.4, 24.85], [-5.75, 0.34, 24.53], [-6.52, 3.63, 24.38], [-5.05, 5.09, 23.56], [-5.63, 0.48, 22.7], [-6.36, 3.79, 22.48], [-7.39, 0.77, 22.21], [1.38, 5.49, 22.18], [-6.09, 2.11, 21.37], [-1.65, 4.46, 31.77], [-4.19, 1.92, 31.54], [-3.31, 4.82, 31.71], [-4.53, 3.6, 31.35], [-4.03, 0.06, 30.59], [-3.53, 4.6, 29.81], [-4.76, 3.37, 29.51], [-1.74, 4.36, 29.26], [-4.51, 1.59, 29.0], [-3.03, 3.08, 28.22], [-1.55, 4.57, 27.44], [-4.32, 1.78, 27.2], [-3.31, 4.81, 26.92], [-4.58, 3.55, 26.68], [-4.04, 0.04, 25.89], [-3.5, 4.63, 25.08], [-4.75, 3.37, 24.84], [-1.71, 4.4, 24.52], [-4.5, 1.6, 24.37], [-3.03, 3.06, 23.55], [-1.62, 4.48, 22.62], [-4.35, 1.75, 22.42], [-3.35, 4.8, 22.19], [-4.63, 3.46, 22.07], [-2.04, 6.07, 21.24]], "largest_force_eV_per_A": 0.062}, "run_times": ["structure search with the learned potential PET-MAD and D3 (117 atoms): 343 s on 16 vCPUs (AMD EPYC).", "r²SCAN+rVV10 relaxation of a slab in our DFT code, 7 runs (42 to 117 atoms): 36 to 389 s each on 16 vCPUs (AMD EPYC, Intel Xeon).", "r²SCAN+rVV10 single point of a slab in our DFT code, 7 runs (42 to 117 atoms): 23 to 265 s each on 16 vCPUs (AMD EPYC, Intel Xeon)."]}